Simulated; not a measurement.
{"formula": "Tl6SI4", "space_group": "P4/mnc", "property": "the band gap in LAK, TASK, mTASK or HLE17, semilocal stand-ins for a hybrid", "method": {"name": "a meta-GGA made for gaps, starting from the crystal as relaxed in r²SCAN+rVV10", "program": "VASP 6.6.1", "settings": {"functional": "LAK"}, "run_in": "LAK", "in_general": "Each meta-GGA is self-consistent on the ground state's structure and magnetic order, without spin–orbit coupling. Against measured gaps, our mean signed errors for s–p semiconductors and for insulators over 4.5 eV were: TASK +0.1 and −0.5 eV, mTASK +0.4 and +0.5, LAK −0.2 and −2.4, HLE17 −0.3 and −1.7, and r²SCAN −0.6 and −2.5. All were low for oxides with empty d shells, and TASK averaged −0.7 in oxides and fluorides. VASP gives the levels, and our own scripts find the band edges. Any check in GPAW calls Libxc through a wrapper of our own for LAK and HLE17, and makes some of its PAW files afresh."}, "structure": {"cell": {"a": 9.123, "c": 9.635}, "sites": [["Tl", "4e", 0, 0, 0.2999], ["Tl", "8h", 0.1086, 0.3106, 0], ["S", "2a", 0, 0, 0], ["I", "8g", 0.1623, 0.6623, 0.25]], "relaxed_in": "r²SCAN+rVV10", "starting_structure": "a measured one from the Crystallography Open Database"}, "values": {"band_gap_in_LAK_in_eV": 1.97, "excess_of_the_least_direct_gap_over_the_band_gap_in_LAK_in_eV": 0}, "notes_on_the_results": {"notes": ["Band gap in LAK, by VASP, on the structure that r²SCAN+rVV10 gave: 1.97 eV, direct, at Γ.", "Band gap in r²SCAN+rVV10 itself, by our DFT code in the ground state: 1.75 eV, direct, at Γ."]}, "run_times": {"this_calculation": ["VASP, LAK ground state and band-edge search (22 atoms, 3×3×3 k-mesh): 21 min on 16 vCPUs (Intel Xeon)."]}}